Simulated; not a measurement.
{"formula": "MnIr3Al2", "space_group": "P4/mmm", "property": "magnetic moments under pressure", "method": {"name": "r²SCAN, from cells of slightly less and more volume with the shape and atoms relaxed, at 0 K", "program": "dft", "known_error": "In our tests of r²SCAN on three strongly magnetic metals, the net moment's fall with pressure was within 12% of the measured one in two of them, but three times too small in YFe₂, and in 29 crystals whose d ln m/d ln V was 1 or more, another meta-GGA found no magnetic order in half, and typically differed by a factor of two in the rest."}, "notes": ["The values leave out spin–orbit coupling.", "The remaining notes are on the crystal's structure and ground state.", "r²SCAN can give a metal moments that are too large, or that the real one lacks, and can choose the wrong order."], "caution": "The crystal's structure or ground state is in some doubt; see the notes after the results.", "values": {"log_moment_slope_with_log_volume": 0.38, "hydrostatic_bulk_modulus_GPa": 236}, "structure": {"cell": {"a": 3.009, "c": 9.052}, "sites": [["Mn", "1a", 0, 0, 0], ["Ir", "1d", 0.5, 0.5, 0.5], ["Ir", "2h", 0.5, 0.5, 0.175], ["Al", "2g", 0, 0, 0.3324]], "relaxed_in": "r²SCAN", "starting_structure": "a calculated one from the Alexandria database"}, "ground_state": {"method": "r²SCAN", "program": "dft", "energy_above_hull_meV_per_atom": 15, "magnetic_order": "antiferromagnetic"}, "notes_on_the_results": {"notes": ["With 2% less and more volume (steps of 0.02 in ln V), and the shape and atoms relaxed, in the same magnetic order, the pressure changes by +4.95 and −4.50 GPa, which is a bulk modulus of 236 GPa. Each 1% of volume changes a by 0.32% and c by 0.36%.", "The integral of the spin density's size, which is 0.80 μB per atom, changes by −0.76% when squeezed and by +0.75% when stretched, so d ln m/d ln V is 0.38.", "The remaining notes are on the crystal's structure and ground state.", "The crystal lies 15 meV per atom above another structure of this formula, one built by analogy with a form of MnNi₃Al₂, in space group P-3m1.", "A non-collinear magnetic order, of which none was calculated, is likely to be lower."]}, "run_times": {"this_property": ["r²SCAN relaxation in a fixed cell, 5 runs (12 atoms, 512 k-points, spin-polarised): from 9 s (2 steps) to 24 s (1 step) on 16 vCPUs, summing to 76 s."]}}